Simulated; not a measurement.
{"formula": "KPmIn2I6", "space_group": "R3", "property": "band gap", "method": {"name": "HSE06, without phonons or spin–orbit coupling, but for the values that name the coupling", "program": "our DFT code", "known_error": "In our tests on six semiconductors with 4f electrons in the core, HSE06's gap was narrower than the measured one, mostly an edge of absorption, by 0.35 eV on average and by up to 0.6."}, "notes": ["Real 4f levels can lie within the gap, and absorb light below it.", "Coordinates of k are in the reciprocal axes of the conventional cell.", "The remaining notes are on the crystal's structure and ground state.", "Pm is calculated as trivalent, with its 4f electrons held in the core, so their moment and levels are left out. Its PAW file is pslibrary's, regenerated with an added f projector that was set by agreement with VASP.", "The ground state's values with spin–orbit coupling are our DFT code's without it, plus the changes that VASP finds in r²SCAN, since our DFT code can't add it with our PAW files that hold 4f electrons in the core."], "caution": "The crystal's structure or ground state is in some doubt; see the notes after the results.", "structure": {"cell": {"a": 8.624, "c": 21.13}, "sites": [["K", "3a", 0, 0, 0], ["Pm", "3a", 0, 0, 0.4855], ["In", "3a", 0, 0, 0.2787], ["In", "3a", 0, 0, 0.7959], ["I", "9b", 0.0101, 0.3926, 0.2301], ["I", "9b", 0.0487, 0.6609, 0.0595]], "relaxed_in": "r²SCAN+rVV10", "starting_structure": "a calculated one from the Alexandria database"}, "values": {"band_gap_eV": 3.03, "gap_type": "indirect", "valence_top_at": "Γ", "conduction_bottom_at": "zone-boundary point k = (0.5, 0, 0.5)", "least_direct_gap_eV": 3.11, "least_direct_gap_at": "Γ", "band_gap_with_spin_orbit_eV": 2.96, "least_direct_gap_with_spin_orbit_eV": 3.03}, "ground_state": {"method": "r²SCAN+rVV10", "program": "our DFT code", "energy_above_hull_meV_per_atom": 67, "band_gap_eV": 2.58, "band_gap_with_spin_orbit_eV": 2.52, "magnetic_order_without_4f_moments": "none"}, "notes_on_the_results": {"notes": ["The gap with spin–orbit coupling is HSE06's, less the 0.07 eV that the coupling takes from the gap in VASP's r²SCAN on this structure. That is only an estimate. The least direct gap with it is estimated in the same way. The coupling can't be added in our DFT code, since our PAW files with 4f electrons in the core are only scalar-relativistic.", "The remaining notes are on the crystal's structure and ground state.", "The crystal's relaxation moved far from the starting structure."]}, "run_times": {"this_property": ["Our DFT code, HSE06 single point with band energies (10 atoms, 3×3×3 k-mesh, bands at 3 k-points): 2.5 min on 16 vCPUs (Intel Xeon)."]}}